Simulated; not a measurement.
{"formula": "TaMoTe4", "space_group": "Pmn2_1", "property": "relaxed structure and formation energy", "method": {"name": "r²SCAN+rVV10", "program": "dft", "known_error": "On layered crystals in our tests, it missed measured formation enthalpies by 0.08 eV per atom and volumes by 1.9% on average. Its competing phases and elements may have used any of our builds. Put on one zero, their energies agreed within 0.13 meV per atom in nine of ten, but about one magnetic run in fifty ended in another state."}, "notes": ["The values with spin–orbit coupling rest on a further run, with no atom moved. All the others leave it out.", "The hull is built from a list of measured and predicted phases of these elements, in the same method. Most of those were relaxed by a learned potential and then loosely by DFT, which in a few left the potential's cell as it was.", "In our tests the cohesive energies of 22 transition metals missed by 0.4 eV per atom on average, and a compound carries its elements' errors in proportion.", "The states at the Fermi level are averaged over about 0.1 eV.", "A label such as Te1 counts that element's sites, in the structure's order.", "The formation energy is relative to bcc Ta, bcc Mo and trigonal Te."], "structure": {"cell": {"a": 3.545, "b": 6.506, "c": 13.557}, "sites": [["Ta", "2a", 0, 0.0644, 0], ["Mo", "2a", 0, 0.5756, 0.4866], ["Te", "2a", 0, 0.1884, 0.3906], ["Te", "2a", 0, 0.3279, 0.8417], ["Te", "2a", 0, 0.6673, 0.0964], ["Te", "2a", 0, 0.8332, 0.6469]], "relaxed_in": "r²SCAN+rVV10", "before_relaxation": {"source": "a calculated one, made by putting other elements into a structure from the Materials Project or the Crystallography Open Database and relaxing it with the learned potential PET-OMat", "space_group": "Pmn2_1", "cell": {"a": 3.443, "b": 6.547, "c": 14.814}, "sites": [["Ta", "2a", 0, 0.0476, 0], ["Mo", "2a", 0, 0.5927, 0.4874], ["Te", "2a", 0, 0.2075, 0.3925], ["Te", "2a", 0, 0.3073, 0.8516], ["Te", "2a", 0, 0.6515, 0.0909], ["Te", "2a", 0, 0.8397, 0.6391]]}}, "values": {"formation_energy_eV_per_atom": -0.361, "energy_above_hull_meV_per_atom": 6, "cohesive_energy_eV_per_atom": 4.42, "band_gap_eV": 0.0, "states_at_fermi_level_per_eV_per_atom": 0.38, "unenhanced_sommerfeld_coefficient_mJ_per_K2_per_mol_of_atoms": 0.89, "density_g_per_cm3": 8.36, "volume_Å3_per_atom": 26.05, "magnetic_order": "none", "formation_energy_with_spin_orbit_eV_per_atom": -0.359, "band_gap_with_spin_orbit_eV": 0.0, "states_at_fermi_level_with_spin_orbit_per_eV_per_atom": 0.38, "dimensions_of_bonding": 2, "is_polar": true, "nearest_neighbours_Å": {"Mo–Te": 2.72, "Ta–Te": 2.75}, "neighbours": {"Ta": "6 Te (3 at 2.75, 2 at 2.84 and 1 at 2.90 Å), 2 Mo at 2.94 Å and 2 Ta at 3.54 Å [TaTe₆ octahedron, angles 74 to 115°]", "Mo": "6 Te at 2.72 to 2.84 Å and 2 Ta at 2.94 Å [MoTe₆ octahedron, angles 75 to 116°]", "Te1": "1 Mo at 2.84 Å and 2 Ta at 2.84 Å", "Te2": "2 Mo at 2.72 Å and 1 Ta at 2.75 Å", "Te3": "2 Mo at 2.80 Å and 1 Ta at 2.90 Å", "Te4": "1 Mo at 2.74 Å and 2 Ta at 2.75 Å"}, "shortest_distances_of_other_pairs_Å": {"Mo–Mo": 3.54}, "lowest_mixture_of_other_formulas": [{"formula": "MoTe2", "space_group": "P6_3/mmc", "share_of_atoms": 0.5, "formation_energy_eV_per_atom": -0.306, "structure_is_from": "the Materials Project"}, {"formula": "TaTe2", "space_group": "C2/m", "share_of_atoms": 0.5, "formation_energy_eV_per_atom": -0.428, "structure_is_from": "the Materials Project"}], "energy_above_that_mixture_meV_per_atom": 6}, "notes_on_the_results": {"notes": ["DFT reaches this structure both by itself and after a learned potential has taken the relaxation's first steps. No distortion of lower symmetry was looked for, except any that an order of spins or orbitals brings, so the crystal may be unstable against one.", "Through its 6 Te, Ta shares edges with 2 Ta and 4 Mo. Through its 6 Te, Mo shares edges with 4 Ta and 2 Mo.", "The strongest bonds, judged by their lengths, form layers, and the shortest contact between those is Te–Te at 3.75 Å.", "Another structure of this formula, one built by analogy with a form of TaMoS₄, in space group Pm, lies 16 meV per atom above the crystal.", "No lower state came from starting with parallel or opposed spins. The first, coarse run had moments, which died in the relaxation."]}, "run_times": {"relaxation_and_ground_state": ["r²SCAN+rVV10 single point, 8 runs: from 19 s (12 atoms, 30 k-points, spin-polarised) to 5.4 min (24 atoms, 56 k-points, spin-polarised, light settings) on 4 vCPUs, summing to 9.8 min.", "r²SCAN+rVV10 single point, 4 runs (spin-polarised, light settings): from 9 s (12 atoms, 112 k-points) to 70 s (24 atoms, 60 k-points) on 16 vCPUs, summing to 2.4 min.", "r²SCAN+rVV10 single point (12 atoms, 112 k-points, spin-polarised, light settings): 3 s on one H100 GPU.", "r²SCAN+rVV10 relaxation, 2 runs (12 atoms, 112 k-points, spin-polarised, 8 steps): 40 to 61 s each on 16 vCPUs.", "r²SCAN+rVV10 relaxation, 2 runs (12 atoms): 41 s (40 k-points, 11 steps) and 45 s (60 k-points, 10 steps) on 4 vCPUs.", "r²SCAN+rVV10 relaxation (12 atoms, 288 k-points, 4 steps): 4 s on one H100 GPU.", "r²SCAN+rVV10 single point with band energies (12 atoms, 144 k-points, bands at 156 k-points): 33 s on 16 vCPUs (AMD EPYC).", "r²SCAN+rVV10 single point with density of states (12 atoms, 64 k-points, 512-point k-mesh for the density of states): 99 s on 4 vCPUs (AMD EPYC 7R43).", "r²SCAN+rVV10+SOC single point with density of states (12 atoms, 64 k-points, 512-point k-mesh for the density of states): 5 s on one H100 GPU.", "Together these used 2.1 vCPU-hours and 12 s of an H100."]}}